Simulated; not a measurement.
{"formula": "ErS2", "space_group": "P2_1/c", "property": "effective masses", "method": {"name": "r²SCAN without spin–orbit coupling or phonons, as the bare bands' conductivity masses, averaged over each edge's carriers at 300 K", "program": "Our DFT code and BoltzTraP2 26.3.1", "known_error": "We have no test with 4f electrons in the core, and in our tests against HSE06 with spin–orbit coupling, r²SCAN's mean masses were 8% off for the electrons of 12 semiconductors and 13% off for the holes of nine, which were mostly too light."}, "notes": ["A carrier's mass is the harmonic mean over directions.", "The distance to the next band is the least at one k-point, among the states within 0.1 eV of the edge.", "Real 4f levels, which are left out, can lie within the gap, and then take the place of a band edge.", "Spin–orbit coupling splits a degenerate valence top, and can make the holes' density-of-states mass lighter.", "Coordinates of k are in the reciprocal axes of the conventional cell.", "The remaining notes are on the crystal's structure and ground state.", "A real form can lie above another if it is made at high pressure or temperature. DFT can also misrank two forms, as r²SCAN puts rutile above anatase, and hcp Co above bcc.", "Er is calculated as trivalent, with its 4f electrons held in the core, so their moment and levels are left out. Its PAW file is pslibrary's, regenerated with an added f projector that was set by agreement with VASP."], "caution": "The crystal's structure or ground state is in some doubt; see the notes after the results.", "values": {"electron_mass_mₑ": 0.37, "electron_masses_by_direction_mₑ": {"along c": 0.31, "along b": 0.32, "along a": 0.55}, "electron_density_of_states_mass_mₑ": 0.39, "effective_density_of_conduction_states_at_300_K_per_cm3": 6e+18, "conduction_bottom_at": "Γ", "distance_to_the_next_conduction_band_eV": 1.17, "hole_mass_mₑ": 0.31, "hole_masses_by_direction_mₑ": {"along c": 0.15, "along b": 0.35, "along a": 6.0}, "hole_density_of_states_mass_mₑ": 2.1, "effective_density_of_valence_states_at_300_K_per_cm3": 7.8e+19, "valence_top_at": "zone-boundary point k = (0.5, 0.5, −0.5)", "distance_to_the_next_valence_band_eV": 0.0}, "structure": {"cell": {"a": 7.81, "b": 3.86, "c": 7.78, "beta": 90.14}, "sites": [["Er", "4e", 0.2251, 0.2115, 0.3707], ["S", "4e", 0.1308, 0.7379, 0.1257], ["S", "4e", 0.4964, 0.6629, 0.3883]], "relaxed_in": "r²SCAN", "starting_structure": "a calculated one from the Materials Project"}, "ground_state": {"method": "r²SCAN", "program": "our DFT code", "energy_above_hull_meV_per_atom": 29, "magnetic_order_without_4f_moments": "none"}, "notes_on_the_results": {"notes": ["Two bands meet at the valence top.", "The remaining notes are on the crystal's structure and ground state.", "Another structure of this formula, one from OQMD in space group C2/m, lies 21 meV per atom below the crystal.", "At its size, the gap in r²SCAN is typically 20 to 40% too narrow, by our tests, and can be under half the real one."]}, "run_times": {"this_property": ["Our DFT code, r²SCAN single point with band energies, 6 runs (12 atoms, 90 k-points): from 9 s (bands at 70 k-points) to 13 s (bands at 320 k-points) on 16 vCPUs (AMD EPYC), summing to 64 s.", "Our DFT code, r²SCAN single point with band energies (12 atoms, 90 k-points, bands at 1 k-point): 11 s on 4 vCPUs (AMD EPYC).", "BoltzTraP2, band interpolation and Boltzmann transport (12 atoms, 3 bands, 742 irreducible k-points): 24 s on 4 vCPUs (Intel Xeon).", "Together these used 19 vCPU-minutes."]}}